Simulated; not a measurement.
{"case": "Cl as an interstitial at the interface of SiO₂ on 4H-SiC(0001)", "method": "The results below are calculated by density functional theory, and not measured. Each follows the name of its functional. The learned potential PET-MAD relaxed 228 starting structures. From its lowest, the roomiest holes, forms found in other regions and displacements of the best, r²SCAN in our DFT code (PAW, 500 eV, Gaussian smearing of 0.1 eV) relaxed 26 to 0.02 eV/Å on a shifted 3×3 k-mesh, and gave the listed sites' values on 6×6. The slab has a dipole correction. Its two ends are held, at the distance that PET-MAD's relaxation or else the clean cell gave, unless r²SCAN's stress across it was over 0.3 GPa and so reset that. HSE06, also in our DFT code, ran on the whole cell at r²SCAN's structures. Its value is its difference from r²SCAN on 3×3, added to r²SCAN's. Taking that on 2×2 instead moves the energies and shifts that are given by up to 0.01 eV. A site has spin only where a moment is given, but HSE06 also allows it on the others that have no wide gap. Nothing has spin–orbit coupling.", "check_against_measurements": "This method failed its check against measurements: at Si/SiO₂, r²SCAN missed six segregation energies from silicon's interior by 0.46 eV (root mean square), binding all five donors and acceptors 0.4 to 0.5 eV too weakly, and HSE06 did no better. Four energies that involve the oxide's interior put the dopant 2.5 to 4.6 eV too high there, and five potential steps missed measured changes in the band offset, mostly at unknown densities of dopant, by 1.06 eV, against 0.64 eV for guessing no change. No measurement tested the offsets themselves, which site is lowest, or any interface but SiO₂ on Si and on SiC.", "numerical_checks": "In 13 cases at insulators, r²SCAN single points in VASP came within 0.06 eV of our DFT code's for one segregation energy each and any shift, and a finer k-mesh moved those by up to 0.03 eV. A longer search found one lower site for that energy, of N by 0.18 eV, and a form of Se in Si that only a dense sheet can take.", "limits": "This is one ordered interface at 0 K, with one dopant atom in each cell. It has no steps, dislocations, vacancies, clusters or second phases, which can dominate a real sample, and nothing tests whether so much of the dopant would dissolve.", "interface": "Calculated figures here are r²SCAN's, unless another method is named. The slab has 24 Å of 4H-SiC(0001), at r²SCAN's lattice constant (a = 3.077 Å), under 14 Å of SiO₂. This is its Si face, with no excess carbon. Its top bilayer is turned against the next, so the outer C plane is on a hexagonal site. The oxide strains that face, and stretches some Si–C bonds to 1.95 Å, against 1.89 in the crystal. The crystal is polar, and the clean slab has no carriers to screen that, so an electron's energy in it rises by 0.20 eV/nm towards the oxide. A dopant's carriers can screen this field, which then adds to its shift. The oxide is one small network of SiO₄ tetrahedra, of about 2.3 g/cm³ on average, which stands in for the glass but repeats with the cell. The middle of its widest cage is about 3.1 Å from the nearest atom. No bond dangles, and hydrogen closes both outer faces. The cell has seven Si atoms that bond both to O and to the semiconductor, with which they are counted. They lie in one plane, and each has one O neighbour. It is from 192 networks that were annealed by switching bonds under a model of springs. Of the denser ones, the learned potential PET-MAD picked and annealed four of low energy, and r²SCAN's energies chose among those. A real interface has many local structures, and this is only one. It was relaxed in r²SCAN with its top free, and its outer atoms at both ends are held from then on. Two dozen coolings of 3 ps with PET-MAD, which began at 700 to 1900 K, reached no lower structure (by more than 0.015 eV, once r²SCAN had relaxed the nearest).", "definitions": "The segregation energy is that of the cell with Cl on the lowest site found at the interface, less that with it on the lowest found in one side's interior, both as an interstitial. It is negative where the dopant prefers the interface, which reaches from about 2.4 Å under the boundary to 3.6 Å over it. The boundary is the height at which 4H-SiC, below, meets SiO₂. The energies in sites count from that lowest site at the interface. Every cell is neutral and has one dopant, so in an interior too the dopants form a sheet. Its carriers can pass to the other side, 1 to 2 nm away, so that reference isn't a bulk crystal's at a set Fermi level. The shift, or potential step, is the rise that the dopant gives to the bands of SiO₂ against those of 4H-SiC, from the electrostatic potential at each side's deep atoms. It wasn't tried in place of Si, C or O, where it may lie lower.", "warnings": ["There is no value at a lower density, so how far the results are from a lone dopant's is untested.", "Some of these results are doubtful; see the notes after them."], "dopant_density_in_1e14_per_cm2": 1.74, "segregation_energy_eV": {"from the interior of 4H-SiC": {"r2SCAN": -5.77, "HSE06": -5.58}, "from the interior of SiO₂": {"r2SCAN": null, "HSE06": null}}, "potential_step_eV": {"r2SCAN": -0.07, "HSE06": -0.09}, "lowest_site_at_the_interface": {"relaxed_in": "r2SCAN", "place": "the interface", "sort": "as an interstitial", "height_over_the_boundary_A": 1.4, "neighbours": "1 O at 2.15 Å and 4 Si at 2.49 to 2.96 Å", "moment_muB": {"r2SCAN": 1.0}}, "partition_energy_eV": {"inside SiO₂ less inside 4H-SiC": {"r2SCAN": null, "HSE06": null}}, "sites": [{"relaxed_in": "r2SCAN", "place": "the interior of 4H-SiC", "sort": "as an interstitial", "height_over_the_boundary_A": -12.4, "neighbours": "1 C at 1.69 Å and 2 Si at 2.03 to 2.26 Å", "largest_move_of_another_atom_A": 0.9, "moment_muB": {"r2SCAN": 1.0}, "counts_as_the_interface": false, "energy_eV": {"r2SCAN": 5.77, "HSE06": 5.58}, "raises_the_upper_ends_levels_against_the_lowers_by_eV": {"r2SCAN": -0.33}}, {"relaxed_in": "r2SCAN", "place": "the interface", "sort": "as an interstitial", "height_over_the_boundary_A": -2.2, "neighbours": "1 C at 1.74 Å and 2 Si at 2.09 to 2.35 Å", "largest_move_of_another_atom_A": 0.8, "moment_muB": {"r2SCAN": 1.0}, "counts_as_the_interface": true, "energy_eV": {"r2SCAN": 4.83}, "potential_step_eV": {"r2SCAN": -0.47}}, {"relaxed_in": "r2SCAN", "place": "the interface", "sort": "as an interstitial", "height_over_the_boundary_A": -2.2, "neighbours": "1 C at 1.76 Å and 2 Si at 2.11 to 2.36 Å", "largest_move_of_another_atom_A": 0.9, "moment_muB": {"r2SCAN": 1.0}, "counts_as_the_interface": true, "energy_eV": {"r2SCAN": 3.87}, "potential_step_eV": {"r2SCAN": -0.45}}, {"relaxed_in": "r2SCAN", "place": "the interface", "sort": "as an interstitial", "height_over_the_boundary_A": 1.4, "neighbours": "1 O at 2.15 Å and 4 Si at 2.49 to 2.96 Å", "moment_muB": {"r2SCAN": 1.0}, "counts_as_the_interface": true, "energy_eV": {"r2SCAN": 0.0, "HSE06": 0.0}, "potential_step_eV": {"r2SCAN": -0.07, "HSE06": -0.09}}, {"relaxed_in": "r2SCAN", "place": "the interface", "sort": "as an interstitial", "height_over_the_boundary_A": 1.9, "neighbours": "1 O at 2.28 Å and 1 Si at 2.44 Å", "moment_muB": {"r2SCAN": 1.0}, "counts_as_the_interface": true, "energy_eV": {"r2SCAN": 0.01, "HSE06": 0.05}, "potential_step_eV": {"r2SCAN": 0.22, "HSE06": 0.2}}, {"relaxed_in": "r2SCAN", "place": "the interior of SiO₂", "sort": "as an interstitial", "height_over_the_boundary_A": 10.1, "neighbours": "2 Si at 3.51 to 3.54 Å", "moment_muB": {"r2SCAN": 1.0}, "counts_as_the_interface": false, "energy_eV": {"r2SCAN": -2.2, "HSE06": -2.24}, "raises_the_upper_ends_levels_against_the_lowers_by_eV": {"r2SCAN": 0.26}}], "change_in_an_electrons_potential_energy": {"about": "In r²SCAN, with the dopant on that lowest site: the median over the other atoms in slices of 4 Å, against the deep atoms of 4H-SiC.", "height_over_the_boundary_A": [-24, -22, -18, -14, -10, -6, -2, 2, 6, 10, 13], "eV": [0.0, 0.0, 0.0, 0.0, 0.0, 0.0, -0.01, -0.13, -0.09, -0.08, -0.08]}, "why_null": ["For r²SCAN's segregation energy from SiO₂, HSE06's segregation energy from SiO₂, r²SCAN's partition energy and HSE06's partition energy: such values for the interior of SiO₂ missed measurements by 2.5 eV or more, so the calculated energies in the oxide are given only in sites."], "structures": {"about": "Cartesian positions in Å, both relaxed in r²SCAN. The doped one has the lowest site at the interface, and began from PET-MAD's relaxed structure. Atoms count from 1.", "cell": [[8.1421, 0.0, 0.0], [-4.0711, 7.0513, 0.0], [0.0, 0.0, 53.0045]], "boundary_z": 31.71, "held_atoms": [127, 128, 129, 130, 131, 132, 133, 134, 135, 136, 137, 138, 139, 140, 141, 142, 143, 144, 145, 146, 147, 152, 155, 157, 167, 168, 169, 184, 185, 192, 200, 204, 209], "clean": ["Si 6.969 1.342 30.853", "Si 3.491 5.376 30.814", "Si 4.032 2.375 30.948", "Si 0.632 6.305 31.010", "Si 1.122 3.301 30.806", "Si 1.724 0.345 30.861", "Si -1.759 4.384 30.957", "C 4.659 4.025 30.287", "C 5.204 0.984 30.384", "C 1.739 4.991 30.256", "C -1.143 6.050 30.363", "C 2.331 2.001 30.229", "C -0.636 3.034 30.238", "C 4.061 7.049 30.206", "Si 4.655 4.021 28.390", "Si 5.217 0.991 28.431", "Si 1.734 5.017 28.373", "Si -1.158 6.041 28.423", "Si 2.328 2.005 28.363", "Si -0.610 3.023 28.366", "Si 4.065 7.046 28.348", "C 6.955 1.336 27.750", "C 3.482 5.356 27.740", "C 4.077 2.340 27.756", "C 0.575 6.373 27.769", "C 1.148 3.343 27.737", "C 1.749 0.322 27.743", "C -1.753 4.376 27.749", "Si 6.964 1.335 25.865", "Si 3.483 5.359 25.859", "Si 4.073 2.342 25.868", "Si 0.574 6.375 25.874", "Si 1.154 3.347 25.859", "Si 1.744 0.324 25.861", "Si -1.752 4.368 25.864", "C 2.317 6.706 25.239", "C 5.812 2.685 25.236", "C 2.902 3.680 25.236", "C 3.487 0.665 25.237", "C -0.006 4.697 25.238", "C 0.572 1.667 25.240", "C -2.916 5.702 25.230", "Si 2.319 6.708 23.346", "Si 5.811 2.682 23.345", "Si 2.903 3.685 23.345", "Si 3.486 0.665 23.345", "Si -0.005 4.697 23.346", "Si 0.575 1.671 23.347", "Si -2.914 5.702 23.342", "C 6.973 1.336 22.711", "C 3.483 5.365 22.710", "C 4.067 2.344 22.709", "C 0.576 6.373 22.709", "C 1.157 3.351 22.713", "C 1.740 0.330 22.710", "C -1.749 4.360 22.709", "Si 6.974 1.337 20.826", "Si 3.484 5.367 20.825", "Si 4.067 2.345 20.825", "Si 0.577 6.374 20.825", "Si 1.158 3.352 20.826", "Si 1.740 0.331 20.825", "Si -1.749 4.360 20.825", "C 4.648 4.024 20.198", "C 5.230 1.002 20.197", "C 1.740 5.031 20.198", "C -1.168 6.039 20.197", "C 2.322 2.009 20.198", "C -0.586 3.016 20.198", "C 4.066 7.046 20.198", "Si 4.649 4.025 18.306", "Si 5.230 1.003 18.306", "Si 1.741 5.032 18.306", "Si -1.167 6.039 18.306", "Si 2.322 2.010 18.306", "Si -0.585 3.017 18.306", "Si 4.067 7.047 18.306", "C 6.975 1.339 17.671", "C 3.486 5.368 17.671", "C 4.067 2.346 17.671", "C 0.578 6.375 17.671", "C 1.159 3.353 17.671", "C 1.741 0.331 17.671", "C -1.748 4.361 17.671", "Si 6.976 1.340 15.786", "Si 3.487 5.369 15.786", "Si 4.068 2.347 15.786", "Si 0.579 6.376 15.786", "Si 1.160 3.354 15.786", "Si 1.742 0.332 15.786", "Si -1.748 4.362 15.786", "C 2.324 6.712 15.158", "C 5.813 2.683 15.159", "C 2.905 3.690 15.159", "C 3.487 0.668 15.159", "C -0.003 4.698 15.158", "C 0.579 1.676 15.158", "C -2.911 5.705 15.159", "Si 2.325 6.714 13.267", "Si 5.814 2.684 13.267", "Si 2.906 3.692 13.267", "Si 3.488 0.670 13.267", "Si -0.002 4.699 13.267", "Si 0.580 1.677 13.267", "Si -2.910 5.706 13.267", "C 6.977 1.341 12.632", "C 3.488 5.370 12.632", "C 4.069 2.348 12.632", "C 0.580 6.378 12.632", "C 1.162 3.356 12.632", "C 1.743 0.334 12.632", "C -1.746 4.363 12.632", "Si 6.978 1.342 10.748", "Si 3.489 5.371 10.748", "Si 4.070 2.349 10.748", "Si 0.581 6.379 10.748", "Si 1.162 3.357 10.748", "Si 1.744 0.335 10.748", "Si -1.746 4.364 10.748", "C 4.652 4.028 10.119", "C 5.233 1.006 10.119", "C 1.744 5.036 10.119", "C -1.164 6.043 10.119", "C 2.326 2.014 10.119", "C -0.582 3.021 10.119", "C 4.070 7.050 10.119", "Si 4.653 4.029 8.230", "Si 5.234 1.007 8.230", "Si 1.745 5.037 8.230", "Si -1.163 6.044 8.230", "Si 2.326 2.015 8.230", "Si -0.582 3.022 8.230", "Si 0.000 0.000 8.230", "C 6.979 1.343 7.600", "C 3.489 5.372 7.600", "C 4.071 2.350 7.600", "C 0.582 6.380 7.600", "C 1.163 3.358 7.600", "C 1.745 0.336 7.600", "C -1.745 4.365 7.600", "H 6.979 1.343 6.500", "H 3.489 5.372 6.500", "H 4.071 2.350 6.500", "H 0.582 6.380 6.500", "H 1.163 3.358 6.500", "H 1.745 0.336 6.500", "H -1.745 4.365 6.500", "Si 2.563 0.728 38.638", "Si -1.927 4.699 34.192", "Si -1.188 3.222 40.634", "Si 5.130 0.750 40.092", "Si 1.075 5.121 44.798", "Si -3.069 6.797 43.094", "Si 3.057 0.269 35.656", "Si 4.075 5.127 45.480", "Si 0.881 3.168 38.466", "Si 5.266 2.321 45.052", "Si 4.109 0.319 43.062", "Si -0.133 2.640 43.527", "Si 6.067 0.109 36.012", "Si -0.469 2.518 35.672", "Si 2.620 5.672 38.613", "Si 2.238 5.508 33.497", "Si -2.927 5.690 40.315", "Si 0.506 1.630 33.084", "Si 3.608 3.040 34.085", "H 4.682 5.982 46.504", "H -0.033 5.369 45.731", "H 5.570 1.345 46.106", "O -1.750 6.455 39.523", "O 4.087 1.193 38.930", "O -1.762 4.517 32.585", "O 0.964 3.048 32.415", "O -1.464 6.823 43.211", "O 4.400 0.659 41.521", "O -0.224 3.769 39.466", "O 3.928 2.509 32.571", "O 2.598 6.550 34.653", "O 0.910 6.026 32.643", "O -2.345 4.309 40.908", "O 1.534 0.516 32.488", "O 0.241 2.743 37.068", "O 2.285 0.479 37.065", "O -1.512 2.813 44.337", "O 4.529 5.576 43.989", "O 0.378 1.120 43.651", "O 2.001 4.269 38.153", "O 3.469 5.469 32.439", "O -3.492 6.573 41.548", "O -0.336 3.011 41.977", "O 0.444 6.744 36.070", "O 4.530 3.593 45.716", "O -1.804 6.224 34.747", "O 2.324 4.043 34.214", "O -0.728 3.915 34.934", "O 4.848 3.941 34.616", "O 3.303 1.703 34.938", "O 1.051 6.228 43.601", "O 7.148 1.357 32.490", "O 2.467 5.239 45.605", "O 0.491 1.647 34.682", "O 6.319 1.827 40.148", "O 2.778 6.615 37.312", "O 4.284 1.660 43.942", "O 1.674 6.361 39.721", "O 1.541 1.866 39.154", "O 4.055 5.384 39.257", "O 6.295 1.707 35.925", "O 0.965 3.634 44.163"], "doped": ["Si 6.977 1.352 30.833", "Si 3.510 5.385 30.808", "Si 4.035 2.405 30.953", "Si 0.637 6.301 30.971", "Si 1.140 3.304 30.813", "Si 1.725 0.341 30.860", "Si -1.748 4.392 30.973", "C 4.680 4.037 30.278", "C 5.219 0.996 30.363", "C 1.769 4.987 30.222", "C -1.137 6.046 30.349", "C 2.344 1.997 30.236", "C -0.619 3.046 30.241", "C 4.068 7.056 30.191", "Si 4.676 4.025 28.380", "Si 5.237 0.998 28.416", "Si 1.761 5.015 28.351", "Si -1.144 6.039 28.411", "Si 2.346 2.005 28.362", "Si -0.591 3.031 28.362", "Si 4.080 7.049 28.334", "C 6.975 1.343 27.739", "C 3.505 5.359 27.722", "C 4.092 2.345 27.749", "C 0.594 6.374 27.761", "C 1.167 3.341 27.728", "C 1.766 0.324 27.736", "C -1.735 4.377 27.737", "Si 6.981 1.340 25.855", "Si 3.502 5.362 25.845", "Si 4.088 2.345 25.859", "Si 0.591 6.377 25.865", "Si 1.171 3.347 25.850", "Si 1.761 0.326 25.853", "Si -1.735 4.369 25.853", "C 2.334 6.709 25.230", "C 5.827 2.687 25.226", "C 2.918 3.683 25.226", "C 3.504 0.667 25.229", "C 0.011 4.699 25.230", "C 0.589 1.668 25.229", "C -2.897 5.705 25.219", "Si 2.334 6.711 23.338", "Si 5.825 2.684 23.336", "Si 2.917 3.686 23.336", "Si 3.500 0.667 23.337", "Si 0.009 4.698 23.338", "Si 0.589 1.672 23.337", "Si -2.898 5.704 23.332", "C 6.987 1.338 22.703", "C 3.497 5.367 22.702", "C 4.081 2.346 22.701", "C 0.590 6.375 22.701", "C 1.171 3.352 22.704", "C 1.755 0.332 22.701", "C -1.735 4.361 22.701", "Si 6.986 1.339 20.818", "Si 3.496 5.368 20.818", "Si 4.079 2.346 20.817", "Si 0.589 6.376 20.817", "Si 1.170 3.354 20.818", "Si 1.753 0.332 20.817", "Si -1.737 4.361 20.817", "C 4.660 4.026 20.190", "C 5.242 1.003 20.190", "C 1.752 5.032 20.190", "C -1.156 6.040 20.190", "C 2.334 2.011 20.190", "C -0.574 3.018 20.190", "C 4.078 7.047 20.191", "Si 4.659 4.026 18.299", "Si 5.240 1.004 18.299", "Si 1.751 5.033 18.299", "Si -1.157 6.041 18.299", "Si 2.332 2.012 18.299", "Si -0.575 3.019 18.299", "Si 4.077 7.048 18.300", "C 6.985 1.340 17.665", "C 3.495 5.369 17.665", "C 4.077 2.347 17.665", "C 0.588 6.377 17.665", "C 1.169 3.355 17.665", "C 1.751 0.333 17.665", "C -1.739 4.362 17.665", "Si 6.984 1.341 15.780", "Si 3.494 5.370 15.780", "Si 4.076 2.348 15.780", "Si 0.586 6.377 15.780", "Si 1.168 3.355 15.780", "Si 1.749 0.333 15.780", "Si -1.740 4.363 15.780", "C 2.331 6.713 15.153", "C 5.820 2.684 15.153", "C 2.912 3.691 15.153", "C 3.494 0.669 15.153", "C 0.004 4.699 15.153", "C 0.586 1.677 15.153", "C -2.904 5.706 15.153", "Si 2.329 6.714 13.262", "Si 5.819 2.685 13.262", "Si 2.911 3.692 13.262", "Si 3.493 0.670 13.262", "Si 0.003 4.699 13.262", "Si 0.585 1.677 13.262", "Si -2.905 5.707 13.262", "C 6.982 1.342 12.628", "C 3.492 5.371 12.628", "C 4.074 2.349 12.628", "C 0.584 6.378 12.628", "C 1.166 3.356 12.628", "C 1.748 0.334 12.628", "C -1.742 4.364 12.628", "Si 6.981 1.342 10.744", "Si 3.491 5.372 10.744", "Si 4.073 2.350 10.744", "Si 0.583 6.379 10.744", "Si 1.165 3.357 10.744", "Si 1.746 0.335 10.744", "Si -1.743 4.364 10.744", "C 4.654 4.029 10.115", "C 5.236 1.007 10.115", "C 1.746 5.036 10.115", "C -1.162 6.043 10.115", "C 2.328 2.014 10.115", "C -0.580 3.021 10.115", "C 4.073 7.051 10.115", "Si 4.653 4.029 8.227", "Si 5.234 1.007 8.227", "Si 1.745 5.037 8.227", "Si -1.163 6.044 8.227", "Si 2.326 2.015 8.227", "Si -0.582 3.022 8.227", "Si 0.000 0.000 8.227", "C 6.979 1.343 7.598", "C 3.489 5.372 7.598", "C 4.071 2.350 7.598", "C 0.582 6.380 7.598", "C 1.163 3.358 7.598", "C 1.745 0.336 7.598", "C -1.745 4.365 7.598", "H 6.979 1.343 6.498", "H 3.489 5.372 6.498", "H 4.071 2.350 6.498", "H 0.582 6.380 6.498", "H 1.163 3.358 6.498", "H 1.745 0.336 6.498", "H -1.745 4.365 6.498", "Si 2.548 0.754 38.698", "Si -1.931 4.723 34.227", "Si -1.191 3.240 40.629", "Si 5.145 0.767 40.086", "Si 1.075 5.121 44.798", "Si -3.080 6.798 43.088", "Si 3.012 0.291 35.726", "Si 4.075 5.127 45.480", "Si 0.872 3.186 38.473", "Si 5.266 2.321 45.052", "Si 4.110 0.322 43.057", "Si -0.135 2.645 43.522", "Si 6.042 0.124 35.997", "Si -0.476 2.529 35.678", "Si 2.627 5.682 38.582", "Si 2.322 5.446 33.512", "Si -2.945 5.695 40.323", "Si 0.470 1.621 33.080", "Si 3.604 3.067 34.171", "H 4.682 5.982 46.504", "H -0.033 5.369 45.731", "H 5.570 1.345 46.106", "O -1.746 6.489 39.595", "O 4.074 1.230 38.959", "O -1.772 4.554 32.611", "O 0.992 3.012 32.420", "O -1.471 6.835 43.172", "O 4.441 0.663 41.526", "O -0.233 3.806 39.463", "O 3.849 2.750 32.568", "O 2.537 6.578 34.609", "O 0.992 5.581 32.526", "O -2.369 4.306 40.902", "O 1.448 0.476 32.477", "O 0.235 2.738 37.079", "O 2.247 0.474 37.137", "O -1.512 2.813 44.337", "O 4.529 5.576 43.989", "O 0.375 1.124 43.643", "O 2.002 4.273 38.147", "O 3.530 5.490 32.444", "O -3.540 6.558 41.556", "O -0.343 3.029 41.975", "O 0.415 6.784 36.116", "O 4.531 3.593 45.716", "O -1.883 6.227 34.858", "O 2.329 4.055 34.314", "O -0.718 3.937 34.947", "O 4.864 3.940 34.676", "O 3.222 1.797 35.099", "O 1.042 6.226 43.602", "O 7.114 1.382 32.474", "O 2.467 5.239 45.605", "O 0.460 1.644 34.679", "O 6.339 1.839 40.129", "O 2.786 6.599 37.261", "O 4.284 1.660 43.942", "O 1.679 6.384 39.678", "O 1.523 1.898 39.197", "O 4.066 5.411 39.227", "O 6.282 1.721 35.921", "O 0.965 3.634 44.163", "Cl 4.161 0.390 33.116"]}, "notes_on_the_results": {"warnings": ["In r²SCAN a site at the interface is only 0.01 eV over the interface's lowest and gives a shift of +0.22 eV, so the shift hangs on which is taken."]}, "run_times": ["r²SCAN relaxation in our DFT code, 49 runs (209 to 210 atoms): 86 to 1,820 s each on 16 vCPUs (AMD EPYC).", "search of the dopant's sites with the learned potential PET-MAD (209 atoms): 637 s on 16 vCPUs (Intel Xeon).", "r²SCAN single point in our DFT code, 6 runs (210 atoms): 327 to 878 s each on 32 vCPUs (AMD EPYC).", "r²SCAN single point in our DFT code, 13 runs (209 to 210 atoms): 41 to 479 s each on 16 vCPUs (AMD EPYC).", "HSE06 single point in our DFT code, 5 runs (209 to 210 atoms): 171 to 385 s each on 32 vCPUs (AMD EPYC).", "HSE06 single point in our DFT code, 4 runs (210 atoms): 399 to 792 s each on 60 vCPUs (Intel Xeon).", "HSE06 single point in our DFT code (209 atoms): 134 s on 16 vCPUs (AMD EPYC).", "run in our DFT code that needed a larger machine (210 atoms): 914 s on 60 vCPUs (Intel Xeon).", "r²SCAN band edges of a bulk crystal in our DFT code, 2 runs (8 atoms): 5 to 8 s each on 16 vCPUs (AMD EPYC).", "HSE06 band edges of a bulk crystal in our DFT code (8 atoms): 15 s on 16 vCPUs (AMD EPYC)."]}